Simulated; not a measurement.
{"formula": "Rb3IrH6", "space_group": "Fm-3m", "property": "Mössbauer parameters", "of": {"nucleus": "193Ir"}, "method": {"name": "r²SCAN", "program": "dft", "known_error": "In our tests its isomer shifts missed 7 measured ones by 0.12 mm/s on average, of a range of 2.5, but none was in an alloy."}, "notes": ["The parameters are for atoms at rest. They are calculated with harder PAW data than usual. Velocities are for the γ ray of 73 keV.", "The isomer shift is against Ir metal, from the density at the nucleus by a straight line that is fitted to the measured shifts of 7 sites. So few sites make the known error itself unsure, and five of them are complex ions, which we calculated in salts of our own choice.", "The values leave out spin–orbit coupling.", "The remaining notes are on the crystal's structure and ground state.", "The gap in r²SCAN is typically 20 to 30% too narrow, by our tests.", "With spin–orbit coupling a gap in r²SCAN is usually too narrow, so it needn't be nearer the real one than the gap without."], "structure": {"cell": {"a": 8.681}, "sites": [["Rb", "4a", 0, 0, 0], ["Rb", "8c", 0.25, 0.25, 0.25], ["Ir", "4b", 0.5, 0.5, 0.5], ["H", "24e", 0.3071, 0, 0]], "relaxed_in": "r²SCAN", "starting_structure": "a calculated one from the Alexandria database"}, "values": {"sites": {"Ir": {"isomer_shift_mm_per_s": -0.02, "quadrupole_splitting_mm_per_s": 0}}}, "ground_state": {"method": "r²SCAN", "program": "dft", "energy_above_hull_meV_per_atom": 0, "magnetic_order": "none"}, "notes_on_the_results": {"notes": ["By Löwdin's projections, Ir's d orbitals hold 8.15 electrons. These counts move charge from anions to cations, so they compare only between sites with like neighbours, and to about 0.03 electron."]}, "run_times": {"this_property": ["r²SCAN single point with electric field gradients (10 atoms, 6×6×6 k-mesh, 800 eV cutoff): 15 s on 4 vCPUs (Intel Xeon).", "r²SCAN single point (10 atoms, 6×6×6 k-mesh): 6 s on 4 vCPUs (Intel Xeon).", "Together these used 84 vCPU-seconds."]}}